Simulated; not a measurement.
{"formula": "CsInS2", "space_group": "C2/c", "property": "relaxed structure and formation energy", "method": {"name": "r²SCAN+rVV10", "program": "dft", "known_error": "On compounds with a large volume per atom in our tests, it missed measured formation enthalpies by 0.06 eV per atom and volumes by 1.7% on average. Its competing phases and elements may have used one too. Put on one zero, their energies agreed within 0.13 meV per atom in nine of ten, but about one magnetic run in fifty ended in another state."}, "notes": ["A learned potential took the relaxation's first steps, and DFT finished it. No distortion of lower symmetry was looked for, except any that an order of spins or orbitals brings, so the crystal may be unstable against one.", "The hull is built from a list of measured and predicted phases of these elements, in the same method. Most of those were relaxed by a learned potential and then loosely by DFT, which in a few left the potential's cell as it was.", "A label such as Cs1 counts that element's sites, in the structure's order.", "The formation energy is relative to bcc Cs, fcc In and orthorhombic S₈.", "The relaxed crystal is itself among the listed phases, one from the Materials Project.", "The gap in r²SCAN+rVV10 is typically 20 to 30% too narrow, by our tests."], "structure": {"cell": {"a": 11.171, "b": 11.171, "c": 16.389, "beta": 99.84}, "sites": [["Cs", "8f", 0.036, 0.1875, 0.3925], ["Cs", "8f", 0.2143, 0.4379, 0.1072], ["In", "8f", 0.103, 0.1881, 0.665], ["In", "8f", 0.1455, 0.4365, 0.8352], ["S", "4e", 0, 0.4291, 0.25], ["S", "4e", 0, 0.9462, 0.25], ["S", "8f", 0.0446, 0.3123, 0.9286], ["S", "8f", 0.2058, 0.0625, 0.573], ["S", "8f", 0.2414, 0.1877, 0.2498]], "relaxed_in": "r²SCAN+rVV10", "before_relaxation": {"source": "a calculated one from the Materials Project", "space_group": "C2/c", "cell": {"a": 11.293, "b": 11.295, "c": 16.501, "beta": 99.87}, "sites": [["Cs", "8f", 0.0358, 0.1874, 0.3922], ["Cs", "8f", 0.2141, 0.4383, 0.1073], ["In", "8f", 0.1028, 0.1886, 0.6654], ["In", "8f", 0.145, 0.4363, 0.8349], ["S", "4e", 0, 0.4314, 0.25], ["S", "4e", 0, 0.9439, 0.25], ["S", "8f", 0.0435, 0.3128, 0.9271], ["S", "8f", 0.2062, 0.0626, 0.5751], ["S", "8f", 0.2435, 0.188, 0.2495]]}}, "values": {"formation_energy_eV_per_atom": -1.211, "energy_above_hull_meV_per_atom": 0, "cohesive_energy_eV_per_atom": 3.61, "band_gap_eV": 2.77, "gap_is_direct": true, "least_direct_gap_eV": 2.77, "density_g_per_cm3": 4.11, "volume_Å3_per_atom": 31.49, "magnetic_order": "none", "dimensions_of_bonding": 3, "is_polar": false, "nearest_neighbours_Å": {"In–S": 2.46, "Cs–S": 3.5}, "neighbours": {"Cs1": "8 S (6 at 3.50 to 3.55 and 2 at 3.99 Å) and 2 Cs at 3.94 and 3.96 Å", "Cs2": "8 S at 3.50 to 3.99 Å and 2 Cs at 3.94 and 3.96 Å", "In1 and In2": "4 S at 2.46 to 2.48 Å [InS₄ tetrahedron, angles 106 to 112°]", "S1, S2 and S5": "2 In at 2.46 Å (105° apart) and 4 Cs at 3.54 to 3.62 Å", "S3 and S4": "2 In at 2.48 Å (105 to 106° apart) and 4 Cs (2 at 3.50 to 3.52 and 2 at 3.99 Å)"}, "shortest_distances_of_other_pairs_Å": {"In–In": 3.91}, "lowest_mixture_of_other_formulas": [{"formula": "Cs4In2S5", "space_group": "P-1", "share_of_atoms": 0.55, "formation_energy_eV_per_atom": -1.279, "structure_is_from": "the Materials Project"}, {"formula": "CsIn3S5", "space_group": "P2/m", "share_of_atoms": 0.45, "formation_energy_eV_per_atom": -0.992, "structure_is_by_analogy": true}], "energy_above_that_mixture_meV_per_atom": -62}, "notes_on_the_results": {"notes": ["Through its 4 S, each In shares corners with 4 In (In–S–In 105 to 106°). That count leaves out Cs.", "Only estimates put some other structures of this formula higher, so one may still be lower. They rest partly on a stored DFT result in the DFT code's r²SCAN+rVV10, and partly on a structure that a learned potential relaxed, and DFT didn't. Of those with another symmetry than this one, the nearest is in space group Pna2_1, and is estimated to lie about 90 meV per atom higher.", "No moments survive from a start with parallel spins.", "The band gap is direct, at Γ."]}, "run_times": {"relaxation_and_ground_state": ["The learned potential PET-MAD, first guess at the structure, which DFT may not use (32 atoms): 13 s on 4 vCPUs (Intel Xeon).", "r²SCAN+rVV10 single point, 2 runs (32 atoms): 15 s (48 k-points) and 20 s (12 k-points, spin-polarised) on 16 vCPUs (AMD EPYC).", "r²SCAN+rVV10 relaxation (32 atoms, 12 k-points, 5 steps): 19 s on 16 vCPUs (AMD EPYC).", "r²SCAN+rVV10 single point with band energies, 5 runs (32 atoms, 12 k-points): from 11 s (bands at 6 k-points) to 37 s (bands at 41 k-points) on 16 vCPUs (AMD EPYC), summing to 1.7 min.", "Together these used 42 vCPU-minutes."]}}